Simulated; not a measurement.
{"formula": "PdHg", "space_group": "P2_13", "property": "orbital make-up of the electronic states", "method": {"name": "r²SCAN, with Löwdin's projections of the states", "program": "our DFT code", "known_error": "In our tests on 61 crystals, our DFT code and VASP agreed within 0.05 eV on a centre and 1 point on a share nine times in ten, but another choice of orbitals often changes a share by 10 to 60% of itself, and typically moves a centre by 0.1 eV, or by 0.3 for an early metal's d and 0.7 for a metal's p."}, "notes": ["Our DFT code projects the states on free atoms' orbitals, made orthogonal by Löwdin's method, and our own script averages over energy, so counts and shares are approximate.", "A shell's centre is the mean energy of the middle 80% of its filled states, over all its element's atoms, and its marks are the means around their 10% and 90% points. Its count includes its share of the bonds, so a formally empty shell has one too.", "Energies are from the Fermi level, and states are counted down to −12 eV, or −17 for Hg 5d. A shell may have gaps between its marks, so its centre is a mean and needn't be a level. Weight in a distant band can pull a mark far out, and the centre too.", "Densities of states are of both spins, and are converged to about 5%, except beside narrow peaks and in dips. Those at the Fermi level are averaged over about 0.1 eV, so beside a steep edge they take in its tail.", "These states are calculated without spin–orbit coupling, which would split Hg 5d.", "The remaining notes are on the crystal's structure and ground state.", "A real form can lie above another if it is made at high pressure or temperature. DFT can also misrank two forms, as r²SCAN puts rutile above anatase, and hcp Co above bcc."], "caution": "Some of these results are doubtful; see the notes after them.", "values": {"filled_shells": {"Pd 4d": {"electrons_per_atom": 9.6, "centre_eV": -2.34, "lower_mark_eV": -4.4, "upper_mark_eV": -1.4}, "Hg 5d": {"electrons_per_atom": 9.9, "centre_eV": -7.49, "lower_mark_eV": -8.1, "upper_mark_eV": -6.1}}, "states_at_the_fermi_level_per_eV_per_atom": 0.41, "mean_states_per_eV_per_atom_in_ranges_from_the_fermi_level": {"−1.5 to 0 eV": 0.61, "−0.3 to 0 eV": 0.38, "0 to 0.3 eV": 0.34, "0 to 1.5 eV": 0.34}, "shares_at_the_fermi_level_percent": {"Pd 4d": 32, "Hg 5d": 2, "the rest": 66}, "states_at_the_fermi_level_per_eV_per_atom_of_its_element": {"Pd 4d": 0.26, "Hg 5d": 0.019}}, "structure": {"cell": {"a": 5.252}, "sites": [["Pd", "4a", 0.3474, 0.3474, 0.3474], ["Hg", "4a", 0.6566, 0.6566, 0.6566]], "relaxed_in": "r²SCAN", "starting_structure": "a calculated one from the Materials Project"}, "ground_state": {"method": "r²SCAN", "program": "our DFT code", "energy_above_hull_meV_per_atom": 74, "magnetic_order": "none"}, "notes_on_the_results": {"notes": ["Within 1.5 eV of the Fermi level the density of states, per eV and atom and averaged over about 0.1 eV, is highest (2.56) at the lower end of that range. Within 1.5 eV of the Fermi level it is lowest (0.24) at +0.40 eV.", "The rest of the states lies in shells that aren't named, such as most elements' outer s, or in no orbital, as between the atoms. At the Fermi level it is so large that the named shells are a poor description. Most metals' empty p shells aren't projected on, so their neighbours' counts and shares take in part of that weight.", "The remaining notes are on the crystal's structure and ground state.", "The crystal lies 74 meV per atom above another structure of this formula, a measured one (COD 9004221) in space group P4/mmm."]}, "run_times": {"this_property": ["Our DFT code, r²SCAN single point with density of states (8 atoms, 7×7×7 k-mesh, 13×13×13 k-mesh for the density of states): 52 s on 4 vCPUs (AMD EPYC)."]}}